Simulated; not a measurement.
{"material": "amorphous SiO₂/largely crystalline HfO₂ with an oxide layer of 50% Dy and 50% Zr, at 3.6×10¹⁴ cations/cm²", "family": "thinner and thicker dipole layers between amorphous silica and largely crystalline hafnia", "design": {"dopant": "Dy", "codopant": "Zr", "share": 50, "cations": 4}, "added_cations_1e14_per_cm2": {"Dy": 1.81, "Zr": 1.81}, "method": "Learned potentials made this structure. NEP89 quenched the two films, and PET-MAD relaxed them, and then, with every mass set to 25 u, melted the middle of the stack at 5000 K, held it at 3200 K for 4.5 ps, cooled it to 1400 K in 9 ps and then to 100 K, and relaxed it. r²SCAN in our DFT code at 500 eV (PAW, Γ point, dipole correction) then relaxed it for up to 12 steps, towards 0.12 eV/Å. Atoms tagged 0 stayed where the potentials put them, and those tagged 2 moved as one body. The undoped stacks' and crystalline oxides' values were calculated beforehand in our DFT code, with the same PAW files. A threshold shift is the vacuum step of a blank, which is the same stack with a layer of HfO₂, less this stack's. The learned potential is poor for open 4f shells, so it melted Y in place of Dy, and only the DFT relaxation tells the two apart. There Dy is trivalent, with its 4f electrons held in the core, so their levels are left out of the gap. The blank's layer has as many cations as this one. What HSE06 adds to the blank is taken from a blank with eight. No cell was tested for whether bonds still join the silica to the hafnia.", "check_against_measurements": "At this dose the method failed its check. With La, Al and Y, mean shifts from the blank were 0.165 V off, where predicting no shift gives 0.166, though the three came out in the measured order. From the stack with no layer, which wasn't the check's zero, they were 0.05 V off. The measured values were interpolated or scaled from other doses, and the other elements and quantities are unchecked at this one. Measured with Dy alone, in other stacks: about −0.25 V from a 1 nm cap, of which an unknown share reached the interface (Van Elshocht et al., Journal of Vacuum Science and Technology B 27, 209, 2009). No measured shift was compared for Zr.", "limits": "There is no silicon channel, gate metal or fixed charge, and the layer was put at the interface by hand. The potentials have no explicit long-range electrostatics. PET-MAD's energies favour large dipoles more than r²SCAN's do, so it probably exaggerates differences between layers. The slab's free faces can set its gap. The melt's height is fixed by an assumed volume for each oxide, which the added thickness mostly repeats.", "note": "This is one small glass. Its step scatters from glass to glass by 0.6 to 1.2 V, depending on the layer, so only the mean of many is a prediction. A state's shares are as our DFT code divides it among the atoms, and another division would give other shares.", "caution": "Some of these results are doubtful; see the notes after them.", "zero_of_the_shifts": "The blank only adds HfO₂ to HfO₂, which should shift nothing, yet its vacuum step lies 0.21 ± 0.05 V from that of the stack with no layer, for an unknown cause. So the zero of these shifts is unsure by about that much, and those from the blank were mostly more negative than the measured ones. This layer's mean shift is negative from the blank and positive from the stack with no layer, so the calculation doesn't show which way it moves a threshold.", "threshold_shift_of_all_cells_V": {"mean": -0.064, "standard_error": 0.065, "cells": 128, "mean_from_the_stack_with_no_layer": 0.15}, "r2SCAN": {"vacuum_step_hafnia_less_silica_eV": -2.388, "slab_gap_eV": 3.648, "highest_filled_state_shares": {"Si": 0.01, "O": 0.95, "Hf": 0.01, "Zr": 0.01, "Dy": 0.02}, "lowest_empty_state_shares": {"Si": 0.0, "O": 0.39, "Hf": 0.61, "Zr": 0.0, "Dy": 0.0}, "threshold_shift_V": 0.415, "largest_force_left_eV_per_angstrom": 0.118, "dopants": {"Dy": {"effective_coordination_number": 3.89, "oxygen_bond_angstrom": 2.168, "share_of_its_oxygens_on_Si": 0.33, "share_of_its_oxygens_on_Hf": 0.56}, "Zr": {"effective_coordination_number": 4.4, "oxygen_bond_angstrom": 2.035, "share_of_its_oxygens_on_Si": 0.67, "share_of_its_oxygens_on_Hf": 0.33}}, "Si_O_Si_bridges": 43, "oxygens_on_one_Si": 10, "O_O_bonds": 0}, "structure_from_the_learned_potentials": {"cell_angstrom": [10.5, 10.5, 28.0], "elements": "Si O O O O O Si Si Si O O Si O O O O Si O Si O O Si Si O O O Si O O Si O O Si Si O Si O Si O O Si Si Si O O O O O Si O O O O O O O O O Si O O O Si O Si O Si O O O Si O Hf Hf Hf O O O O O O O O O O O O Hf Hf Hf O O Hf Hf Hf O Hf Hf O Hf Hf O O O O O Hf O O O Hf Hf O Hf O O O Hf O Hf O O O O O O O O Hf O O O O O O Hf Hf Hf O Hf O O O O Zr O O O O O Dy Dy Zr O O", "tags": "11100010111010010101100000010100011110001100100101010010101101101001010122221122211221111112112221212121112211112111221221111222221221212221112211111111111", "positions_angstrom": [[9.167, 5.39, 11.545], [8.884, 5.141, 9.97], [7.847, 10.114, 10.166], [1.648, 9.165, 5.723], [3.771, 7.743, 5.345], [7.476, 1.032, 5.986], [2.664, 1.862, 12.045], [8.667, 5.42, 8.399], [5.872, 4.085, 15.02], [9.341, 7.055, 15.016], [3.618, 1.738, 10.75], [5.131, 8.196, 6.132], [2.963, 8.994, 11.78], [7.151, 5.95, 8.279], [3.136, 3.356, 7.288], [5.125, 4.118, 16.477], [9.757, 3.975, 6.376], [8.73, 6.855, 12.073], [4.71, 3.02, 7.26], [1.394, 2.839, 11.719], [1.835, 4.293, 9.523], [0.182, 9.459, 6.339], [2.316, 7.725, 6.041], [6.136, 0.165, 8.008], [9.752, 8.157, 6.001], [8.655, 4.036, 7.565], [6.038, 0.501, 6.448], [5.485, 8.689, 12.235], [9.465, 2.635, 5.571], [1.587, 4.374, 11.136], [4.958, 1.707, 6.322], [1.26, 6.576, 5.622], [10.224, 6.617, 6.186], [4.363, 8.723, 11.044], [3.476, 2.816, 13.136], [5.041, 2.46, 10.359], [9.248, 9.618, 12.432], [5.891, 5.716, 7.29], [1.317, 1.88, 8.59], [0.708, 3.971, 7.094], [6.389, 0.082, 9.631], [4.189, 4.17, 12.525], [0.189, 0.71, 8.748], [9.818, 6.382, 7.758], [8.722, 1.588, 12.022], [0.458, 9.828, 7.914], [9.933, 0.17, 5.623], [5.196, 3.754, 11.324], [9.016, 1.282, 6.339], [2.193, 0.573, 12.81], [6.062, 6.858, 6.116], [10.334, 0.404, 10.281], [9.345, 1.273, 7.96], [4.539, 5.926, 8.182], [3.887, 7.507, 10.055], [2.402, 7.455, 7.651], [5.056, 9.762, 10.041], [9.585, 5.311, 5.448], [5.501, 9.005, 13.856], [2.928, 4.988, 11.883], [4.741, 8.423, 7.702], [1.332, 8.92, 13.998], [2.583, 9.527, 13.27], [5.104, 2.772, 8.804], [9.003, 0.165, 11.252], [5.697, 9.625, 5.625], [1.774, 3.389, 8.159], [0.298, 5.182, 11.628], [5.662, 4.224, 6.69], [5.013, 4.758, 13.774], [3.788, 7.325, 8.458], [6.262, 1.454, 10.513], [4.406, 4.498, 22.215], [7.906, 9.75, 22.234], [6.156, 1.833, 21.119], [7.906, 0.718, 20.841], [2.576, 7.319, 19.015], [8.134, 9.988, 16.752], [6.158, 8.456, 22.603], [4.407, 3.245, 20.631], [7.91, 8.5, 20.648], [0.513, 5.089, 17.688], [4.573, 1.498, 17.071], [6.154, 5.645, 22.648], [6.153, 0.399, 22.655], [6.044, 4.542, 18.772], [6.174, 2.025, 19.064], [2.44, 6.029, 17.113], [4.385, 8.389, 18.533], [6.29, 5.924, 17.341], [6.187, 7.33, 19.029], [4.406, 0.717, 20.833], [9.594, 6.412, 17.006], [1.09, 3.436, 18.574], [4.406, 9.752, 22.23], [0.906, 0.719, 20.834], [0.906, 4.499, 22.221], [7.76, 3.278, 18.576], [4.408, 8.497, 20.647], [6.342, 0.598, 16.442], [7.905, 4.498, 22.219], [0.893, 2.308, 16.939], [2.656, 0.402, 22.651], [5.911, 9.674, 17.908], [7.74, 7.369, 17.064], [2.354, 5.027, 15.503], [2.658, 7.088, 21.128], [9.653, 3.206, 22.594], [7.773, 2.013, 17.006], [3.907, 9.208, 14.207], [4.543, 3.124, 18.376], [0.894, 8.802, 18.448], [9.659, 8.458, 22.604], [7.87, 8.809, 18.447], [9.666, 2.361, 18.89], [10.04, 3.576, 14.441], [7.907, 5.973, 20.835], [9.655, 1.836, 21.123], [6.431, 7.758, 14.321], [9.658, 7.089, 21.129], [2.658, 5.646, 22.648], [2.669, 2.017, 18.913], [9.618, 9.987, 18.748], [9.639, 7.428, 18.844], [2.872, 9.676, 18.162], [2.657, 3.206, 22.586], [0.902, 3.246, 20.637], [9.657, 0.401, 22.655], [2.656, 1.835, 21.117], [7.906, 3.246, 20.634], [4.412, 6.897, 17.114], [9.656, 5.646, 22.649], [0.908, 5.971, 20.835], [0.926, 7.483, 16.913], [0.907, 8.496, 20.647], [9.61, 0.915, 17.123], [0.906, 9.753, 22.23], [6.157, 7.088, 21.127], [6.155, 3.204, 22.588], [2.502, 0.877, 17.023], [8.292, 4.938, 17.615], [2.922, 4.461, 18.342], [4.408, 5.971, 20.83], [2.656, 8.458, 22.601], [8.598, 2.522, 13.771], [8.296, 4.527, 12.66], [6.147, 10.298, 14.637], [0.757, 10.191, 16.87], [6.961, 5.278, 15.333], [6.631, 2.723, 14.615], [1.584, 3.183, 14.783], [9.855, 9.339, 14.4], [7.864, 6.465, 13.837], [2.605, 1.347, 15.225], [9.416, 0.976, 15.009]]}, "structure_after_r2SCAN": {"cell_angstrom": [10.5, 10.5, 28.0], "elements": "Si O O O O O Si Si Si O O Si O O O O Si O Si O O Si Si O O O Si O O Si O O Si Si O Si O Si O O Si Si Si O O O O O Si O O O O O O O O O Si O O O Si O Si O Si O O O Si O Hf Hf Hf O O O O O O O O O O O O Hf Hf Hf O O Hf Hf Hf O Hf Hf O Hf Hf O O O O O Hf O O O Hf Hf O Hf O O O Hf O Hf O O O O O O O O Hf O O O O O O Hf Hf Hf O Hf O O O O Zr O O O O O Dy Dy Zr O O", "tags": "11100010111010010101100000010100011110001100100101010010101101101001010122221122211221111112112221212121112211112111221221111222221221212221112211111111111", "positions_angstrom": [[9.13, 5.363, 11.502], [8.895, 5.061, 9.943], [7.866, 10.102, 10.118], [1.648, 9.165, 5.723], [3.771, 7.743, 5.345], [7.476, 1.032, 5.986], [2.625, 1.846, 11.95], [8.667, 5.42, 8.399], [5.85, 4.014, 14.857], [9.279, 6.999, 14.825], [3.589, 1.716, 10.675], [5.131, 8.196, 6.132], [2.971, 9.026, 11.692], [7.151, 5.95, 8.279], [3.136, 3.356, 7.288], [5.095, 4.043, 16.299], [9.757, 3.975, 6.376], [8.613, 6.828, 11.955], [4.71, 3.02, 7.26], [1.362, 2.859, 11.698], [1.81, 4.308, 9.513], [0.182, 9.459, 6.339], [2.316, 7.725, 6.041], [6.136, 0.165, 8.008], [9.752, 8.157, 6.001], [8.655, 4.036, 7.565], [6.038, 0.501, 6.448], [5.468, 8.522, 12.205], [9.465, 2.635, 5.571], [1.543, 4.398, 11.114], [4.958, 1.707, 6.322], [1.26, 6.576, 5.622], [10.224, 6.617, 6.186], [4.372, 8.677, 11.007], [3.464, 2.782, 13.042], [5.029, 2.428, 10.336], [9.21, 9.568, 12.377], [5.891, 5.716, 7.29], [1.317, 1.88, 8.59], [0.708, 3.971, 7.094], [6.401, 0.066, 9.616], [4.142, 4.16, 12.451], [0.189, 0.71, 8.748], [9.818, 6.382, 7.758], [8.724, 1.57, 11.945], [0.458, 9.828, 7.914], [9.933, 0.17, 5.623], [5.156, 3.749, 11.263], [9.016, 1.282, 6.339], [2.097, 0.56, 12.68], [6.062, 6.858, 6.116], [10.36, 0.383, 10.279], [9.345, 1.273, 7.96], [4.539, 5.926, 8.182], [3.886, 7.457, 10.053], [2.402, 7.455, 7.651], [5.099, 9.713, 10.04], [9.585, 5.311, 5.448], [5.44, 8.923, 13.8], [2.884, 5.002, 11.858], [4.741, 8.423, 7.702], [1.314, 8.853, 13.861], [2.543, 9.536, 13.169], [5.104, 2.772, 8.804], [9.011, 0.137, 11.209], [5.697, 9.625, 5.625], [1.774, 3.389, 8.159], [0.261, 5.199, 11.632], [5.662, 4.224, 6.69], [4.997, 4.768, 13.664], [3.788, 7.325, 8.458], [6.239, 1.418, 10.53], [4.387, 4.419, 21.978], [7.887, 9.672, 21.996], [6.137, 1.755, 20.881], [7.887, 0.64, 20.604], [2.551, 7.229, 18.782], [8.123, 9.921, 16.543], [6.138, 8.377, 22.366], [4.388, 3.166, 20.393], [7.891, 8.421, 20.411], [0.508, 5.0, 17.443], [4.544, 1.414, 16.868], [6.135, 5.566, 22.411], [6.134, 0.321, 22.417], [6.029, 4.458, 18.566], [6.163, 1.932, 18.824], [2.426, 5.935, 16.854], [4.362, 8.301, 18.3], [6.273, 5.853, 17.145], [6.164, 7.245, 18.803], [4.387, 0.639, 20.596], [9.578, 6.313, 16.779], [1.079, 3.361, 18.344], [4.386, 9.673, 21.993], [0.886, 0.64, 20.597], [0.887, 4.421, 21.984], [7.743, 3.206, 18.349], [4.389, 8.419, 20.41], [6.326, 0.545, 16.266], [7.885, 4.419, 21.982], [0.877, 2.224, 16.725], [2.637, 0.323, 22.414], [5.892, 9.588, 17.697], [7.732, 7.288, 16.861], [2.342, 4.932, 15.252], [2.638, 7.009, 20.89], [9.633, 3.127, 22.357], [7.766, 1.962, 16.772], [3.859, 9.22, 14.121], [4.52, 3.043, 18.154], [0.878, 8.696, 18.208], [9.64, 8.38, 22.367], [7.852, 8.728, 18.218], [9.649, 2.278, 18.669], [9.957, 3.573, 14.403], [7.888, 5.895, 20.598], [9.636, 1.758, 20.885], [6.274, 7.658, 14.371], [9.638, 7.01, 20.892], [2.639, 5.568, 22.411], [2.646, 1.938, 18.695], [9.608, 9.898, 18.538], [9.637, 7.334, 18.614], [2.856, 9.57, 17.91], [2.638, 3.128, 22.349], [0.882, 3.167, 20.4], [9.638, 0.322, 22.418], [2.637, 1.756, 20.88], [7.886, 3.167, 20.396], [4.391, 6.807, 16.896], [9.637, 5.568, 22.412], [0.888, 5.892, 20.597], [0.906, 7.395, 16.664], [0.887, 8.418, 20.41], [9.599, 0.851, 16.934], [0.887, 9.674, 21.992], [6.138, 7.01, 20.89], [6.136, 3.125, 22.35], [2.474, 0.79, 16.81], [8.284, 4.871, 17.442], [2.9, 4.371, 18.09], [4.388, 5.892, 20.593], [2.637, 8.38, 22.364], [8.552, 2.494, 13.683], [8.248, 4.501, 12.6], [6.144, 10.239, 14.474], [0.722, 10.099, 16.644], [6.984, 5.158, 15.181], [6.546, 2.629, 14.439], [1.504, 3.098, 14.587], [9.854, 9.271, 14.328], [7.747, 6.455, 13.701], [2.587, 1.274, 15.03], [9.429, 0.935, 14.844]]}, "notes_on_the_results": {"known_limit": "Where our DFT code holds a lanthanide's 4f shell in the core, it uses pslibrary's PAW files with an added f projector. That projector was set by agreement with VASP, so a repeat in VASP isn't wholly independent. "}, "run_times": ["melt and quench of 2 cells with the learned potential PET-MAD, 64 runs (155 atoms): 1,913 to 5,503 s each on 4 vCPUs (AMD EPYC, Intel Xeon).", "r²SCAN relaxation in our DFT code, 128 runs (155 atoms): 96 to 713 s each on 16 vCPUs (AMD EPYC, Intel Xeon).", "HSE06 single point in our DFT code, 4 runs (155 atoms): 552 to 812 s each on 16 vCPUs (AMD EPYC)."]}